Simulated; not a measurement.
{"formula": "Pt2Cu2Zn7", "space_group": "Imm2", "property": "plasma frequency and Fermi velocity", "method": {"name": "r²SCAN", "program": "The DFT code and BoltzTraP2 26.3.1", "known_error": "In our tests on 28 metals, its plasma frequencies missed the measured ones by 13% in the median and were mostly too high, most of all in the magnets Fe and FeSn, at 1.7 and 2.6 times the measured."}, "notes": ["BoltzTraP2 interpolated the bands from 1840 irreducible k-points. The sums over the Fermi surface are at 300 K, without spin–orbit coupling. The plasma frequency is Drude's, unscreened. All electrons are taken to have one mean free path λ, which isn't calculated. Correlations that make electrons heavier are left out."], "caution": "The crystal's structure or ground state is in some doubt; see the notes after the results.", "structure": {"cell": {"a": 4.144, "b": 10.528, "c": 7.092}, "sites": [["Pt", "4d", 0, 0.2314, 0], ["Cu", "2a", 0, 0, 0.2851], ["Cu", "2b", 0, 0.5, 0.0019], ["Zn", "2a", 0, 0, 0.9325], ["Zn", "4d", 0, 0.1275, 0.5871], ["Zn", "4d", 0, 0.3502, 0.314], ["Zn", "4d", 0, 0.3711, 0.694]], "relaxed_in": "r²SCAN", "starting_structure": "a calculated one from the Alexandria database"}, "values": {"plasma_frequency_eV": 6.05, "rms_fermi_velocity_1e5_m_per_s": 8.66, "resistivity_times_mean_free_path_1e-16_ohm_m2": 12.1, "lowest_plasma_frequency_eV": 5.18, "highest_plasma_frequency_eV": 7.03, "resistivity_times_mean_free_path_along_best_axis_1e-16_ohm_m2": 9.25, "resistivity_times_mean_free_path_along_worst_axis_1e-16_ohm_m2": 16.2}, "ground_state": {"method": "r²SCAN", "program": "dft", "energy_above_hull_meV_per_atom": 46, "magnetic_order": "none"}, "notes_on_the_results": {"notes": ["The plasma frequency is 7.03 eV along a, 5.78 along b and 5.18 along c, with a root mean square of 6.05. On their own k-mesh, these sums have 0.26 states per eV and atom at the Fermi level.", "The resistivity times λ is 9.25 × 10⁻¹⁶ Ω m² along a, 12.8 along b and 16.2 along c, with a harmonic mean of 12.1.", "The remaining notes are on the crystal's structure and ground state.", "The crystal's relaxation moved far from the starting structure."]}, "run_times": {"this_property": ["r²SCAN single point with band energies, 8 runs (11 atoms, 288 k-points): from 11 s (bands at 98 k-points) to 71 s (bands at 920 k-points) on 16 vCPUs (AMD EPYC), summing to 4.5 min.", "BoltzTraP2, band interpolation and Boltzmann transport, 4 runs (11 atoms, 6 bands): from 12 s (98 irreducible k-points) to 25 s (1,840 irreducible k-points) on 4 vCPUs (Intel Xeon), summing to 64 s.", "Together these used 75 vCPU-minutes."]}}